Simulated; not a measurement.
{"formula": "Gd2Cu(SeO3)4", "space_group": "P2_1/c", "property": "effective masses", "method": {"name": "r²SCAN without spin–orbit coupling or phonons, as the bare bands' conductivity masses, averaged over each edge's carriers at 300 K", "program": "The DFT code and BoltzTraP2 26.3.1"}, "notes": ["A carrier's mass is the harmonic mean over directions.", "The distance to the next band is the least at one k-point, among the states within 0.1 eV of the edge.", "A density-of-states mass is that of one band with both spins which would hold as many carriers.", "Spin–orbit coupling on its heavy atoms can change the masses markedly.", "The moments are held in their order, which a real crystal may have lost at 300 K. Another order, even of nearly the same energy, can halve or double a heavy mass.", "Values are capped at 50 mₑ. A heavier mass is only rough, and the interpolation's noise can make it far too light.", "Coordinates of k are in the reciprocal axes of the conventional cell.", "The remaining notes are on the crystal's structure and ground state.", "r²SCAN can choose the wrong magnetic order, or give one to a crystal that really has none."], "caution": "Some of these results are doubtful; see the notes after them.", "structure": {"cell": {"a": 10.559, "b": 6.918, "c": 8.16, "beta": 110.34}, "sites": [["Gd", "4e", 0.4172, 0.1623, 0.264], ["Cu", "2a", 0, 0, 0], ["Se", "4e", 0.1372, 0.1651, 0.38], ["Se", "4e", 0.3123, 0.6766, 0.3642], ["O", "4e", 0.0562, 0.1186, 0.8256], ["O", "4e", 0.1542, 0.1126, 0.1816], ["O", "4e", 0.3023, 0.2241, 0.4728], ["O", "4e", 0.3435, 0.6136, 0.5733], ["O", "4e", 0.3913, 0.5078, 0.2796], ["O", "4e", 0.4384, 0.6512, 0.9096]], "relaxed_in": "r²SCAN", "starting_structure": "a measured one from the Crystallography Open Database"}, "values": {"electron_mass_mₑ": 7.1, "electron_masses_by_direction_mₑ": {"along c": 3.9, "along b": 6.1, "normal to the bc plane": "over 50"}, "electron_density_of_states_mass_mₑ": 3.8, "effective_density_of_conduction_states_at_300_K_per_cm3": 1.8e+20, "conduction_bottom_at": "zone-boundary point k = (0.5, 0, 0)", "distance_to_the_next_conduction_band_of_its_spin_eV": 0.08, "distance_to_the_conduction_bottom_of_the_other_spin_eV": 1.94, "hole_mass_mₑ": 6.7, "hole_masses_by_direction_mₑ": {"at 3° from c": 4.2, "along b": 5.1, "at 3° from the normal to the bc plane": "over 50"}, "hole_density_of_states_mass_mₑ": 3.4, "effective_density_of_valence_states_at_300_K_per_cm3": 1.6e+20, "valence_top_at": "zone-boundary point k = (0.5, 0, 0)", "distance_to_the_next_valence_band_of_its_spin_eV": 0.06, "distance_to_the_valence_top_of_the_other_spin_eV": 0.52}, "ground_state": {"method": "r²SCAN", "program": "dft", "energy_above_hull_meV_per_atom": 0, "magnetic_order": "ferrimagnetic", "kind_of_order_is_decided_in_this_method": false}, "notes_on_the_results": {"notes": ["Electrons, whose edge lies at the zone-boundary point k = (0.5, 0, 0): 3.94 mₑ along c, 6.09 along b and 170 normal to the bc plane, with a harmonic mean of 7.08. Their density-of-states mass, that of one band with both spins which would hold as many carriers as all their valleys do, is 3.78 mₑ. At the edge's own wavevector, the next band of its spin lies 0.30 eV higher. Among the states within 0.1 eV of the edge, that vertical distance falls to about 0.08 eV. The other spin's edge lies about 1.94 eV higher.", "Holes, whose edge lies at the zone-boundary point k = (0.5, 0, 0): 4.16 mₑ at 3° from c, 5.09 along b and 72 at 3° from the normal to the bc plane, with a harmonic mean of 6.65. Their density-of-states mass, that of one band with both spins which would hold as many carriers as all their valleys do, is 3.38 mₑ. At the edge's own wavevector, the next band of its spin lies 0.23 eV lower. Among the states within 0.1 eV of the edge, that vertical distance falls to about 0.06 eV. The other spin's edge lies about 0.52 eV lower.", "The gap of these bands, 1.67 eV, is well under HSE06's, 3.86, but HSE06 can overstate the gaps of such compounds, so either may be the nearer.", "The remaining notes are on the crystal's structure and ground state.", "The magnetic order is undecided, since the lowest states are too close to rank with confidence.", "Without a U, the gap in r²SCAN of a compound with moments on an open d shell can be several times too narrow."], "on_the_method": {"known_error": "We have no test on magnets or on bands as narrow as its electrons' and holes', whose masses depend strongly on the functional, and whose real carriers often hop as small polarons."}}, "run_times": {"this_property": ["r²SCAN single point with band energies, 7 runs (38 atoms, 72 k-points, spin-polarised): from 63 s (bands at 33 k-points) to 3.2 min (bands at 160 k-points) on 16 vCPUs (AMD EPYC), summing to 17 min.", "BoltzTraP2, band interpolation and Boltzmann transport (38 atoms, 4 bands, 293 irreducible k-points): 4 s on 4 vCPUs (AMD EPYC).", "Together these used 4.6 vCPU-hours."]}}